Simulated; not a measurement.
{"formula": "TaV2", "space_group": "Fd-3m", "property": "relaxed structure and ground state", "method": {"name": "vdW-DF-cx", "program": "VASP 6.6.1", "in_general": "The crystal is relaxed with density functional theory in VASP, a plane-wave PAW code, using vdW-DF-cx, a nonlocal van der Waals functional, with spin. DFT starts from a learned potential's guess (PET-MAD or PET-OMat) where that lies near the starting structure, and from the starting structure too where the guess goes far. A few collinear magnetic orders are tried wherever a moment survives, and the relaxation keeps the starting symmetry unless such an order lowers it. All this is at 0 K, for perfectly ordered crystals, without zero-point energy, spin–orbit coupling or a Hubbard U. VASP gives the energies, forces and stresses, and our own optimiser moves the atoms and the cell, with the stress corrected for the finite cutoff."}, "values": {"volume_Å3_per_atom": 14.64, "density_g_per_cm3": 10.69, "formation_energy_eV_per_atom": -0.103, "band_gap_eV": 0.0, "magnetic_order": "none"}, "structure": {"origin_choice": 2, "cell": {"a": 7.056}, "sites": [["Ta", "8a", 0.125, 0.125, 0.125], ["V", "16d", 0.5, 0.5, 0.5]], "relaxed_in": "vdW-DF-cx", "starting_structure": "a measured one from the Crystallography Open Database", "before_relaxation": {"space_group": "Fd-3m", "origin_choice": 2, "cell": {"a": 7.16}, "sites": [["Ta", "8a", 0.125, 0.125, 0.125], ["V", "16d", 0.5, 0.5, 0.5]]}}, "measured": ["Measured at an unlisted temperature: a = 7.160 Å (Vestnik Moskovskogo Universiteta, Khimiya 11, 696, 1970; COD 1527465). The relaxed volume is 4.3% smaller."], "notes_on_the_results": {"notes": ["Relaxed TaV₂: space group Fd-3m, 6 atoms in the primitive cell, 14.64 Å³ per atom, 10.69 g/cm³", "Neighbours: Ta has 12 V at 2.93 Å and 4 Ta at 3.06 Å. V has 6 V at 2.49 Å and 6 Ta at 2.93 Å [icosahedron].", "Formation energy: −0.103 eV per atom, from bcc Ta (space group Im-3m) and bcc V (space group Im-3m).", "Magnetism: no moments. No lower state came from starting with parallel or opposed spins. The first, coarse run had moments, which died in the relaxation.", "Band gap (vdW-DF-cx): none, so it is a metal. The density of states at the Fermi level, averaged over about 0.1 eV, is 1.71 per eV per atom."]}, "run_times": {"this_calculation": ["VASP, vdW-DF-cx single point, 12 runs: from 22 s (6 atoms, 7×7×7 k-mesh, light settings) to 3.9 min (12 atoms, 256 k-points, spin-polarised, light settings) on 16 vCPUs, summing to 15 min.", "The learned potential PET-OMat, finite-difference Hessian to precondition DFT's relaxation, 2 runs (6 atoms): 7 s each on 4 vCPUs (Intel Xeon).", "VASP, vdW-DF-cx relaxation, 2 runs (6 atoms, 6×6×6 k-mesh, spin-polarised, 3 steps): 3.1 to 5.0 min each on 16 vCPUs (Intel Xeon).", "VASP, vdW-DF-cx single point with band energies (6 atoms, 8×8×8 k-mesh, bands at 68 k-points): 88 s on 16 vCPUs (AMD EPYC).", "Together these used 6.7 vCPU-hours."]}}